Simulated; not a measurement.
{"formula": "CuSb2Xe2F16", "space_group": "P2_1/c", "property": "band gap", "method": {"name": "HSE06, without phonons or spin–orbit coupling, but for the values that name the coupling", "program": "dft", "known_error": "In our tests on 44 magnetic insulators of 3d metals, HSE06 missed the measured gap, mostly an edge of absorption, by 0.7 eV on average, and was usually too wide."}, "notes": ["Excitations within a partly filled d shell can absorb light far below this gap.", "That is with the moments along c, and is only an estimate, since a magnet's band edges may be other states in the two methods.", "Coordinates of k are in the reciprocal axes of the conventional cell.", "The remaining notes are on the crystal's structure and ground state.", "r²SCAN+rVV10 can choose the wrong magnetic order, or give one to a crystal that really has none."], "caution": "The crystal's structure or ground state is in some doubt; see the notes after the results.", "structure": {"cell": {"a": 5.477, "b": 13.939, "c": 9.114, "beta": 94.08}, "sites": [["Cu", "2a", 0, 0, 0], ["Sb", "4e", 0.491, 0.0773, 0.7493], ["Xe", "4e", 0.0059, 0.168, 0.3437], ["F", "4e", 0.0652, 0.2468, 0.5184], ["F", "4e", 0.0701, 0.5863, 0.3511], ["F", "4e", 0.1819, 0.0667, 0.6474], ["F", "4e", 0.1915, 0.5853, 0.6362], ["F", "4e", 0.3402, 0.0725, 0.9325], ["F", "4e", 0.3474, 0.5863, 0.9249], ["F", "4e", 0.4799, 0.2117, 0.7623], ["F", "4e", 0.4639, 0.0563, 0.2454]], "relaxed_in": "r²SCAN+rVV10", "starting_structure": "a measured one from the Crystallography Open Database"}, "values": {"band_gap_eV": 4.19, "gap_type": "direct", "valence_top_at": "zone-boundary point k = (0.5, 0, 0)", "conduction_bottom_at": "zone-boundary point k = (0.5, 0, 0)", "least_direct_gap_eV": 4.19, "band_gap_with_spin_orbit_eV": 4.19, "sizes_of_the_largest_moments_within_atomic_spheres_μB": {"Cu": 0.83}}, "ground_state": {"method": "r²SCAN+rVV10", "program": "dft", "energy_above_hull_meV_per_atom": 3, "band_gap_eV": 1.24, "band_gap_with_spin_orbit_eV": 1.24, "magnetic_order": "ferromagnetic", "kind_of_order_is_decided_in_this_method": false}, "notes_on_the_results": {"notes": ["Both edges belong to the minority spin.", "The conduction bands are as low at Γ, to within 0.01 eV.", "Spin–orbit coupling doesn't change the gap in r²SCAN+rVV10 on this structure, and so is taken not to change HSE06's.", "The remaining notes are on the crystal's structure and ground state.", "Its volume ends 7% smaller than in the measured structure from which it began. The calculation leaves out thermal and zero-point expansion.", "The magnetic order is undecided, since the lowest states are too close to rank with confidence."]}, "run_times": {"this_property": ["HSE06 single point with band energies (42 atoms, 12 k-points, bands at 6 k-points, spin-polarised): 70 s on 32 vCPUs (AMD EPYC)."]}}